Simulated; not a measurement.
{"formula": "Cd(H2PO3)2·H2O", "space_group": "P-1", "property": "relaxed structure and formation energy", "method": {"name": "r²SCAN+rVV10", "program": "dft", "known_error": "On layered crystals in our tests, it missed measured formation enthalpies by 0.08 eV per atom and volumes by 1.9% on average. Its competing phases and elements may have used any of our builds. Put on one zero, their energies agreed within 0.13 meV per atom in nine of ten, but about one magnetic run in fifty ended in another state."}, "notes": ["The hull is built from a list of measured and predicted phases of these elements, in the same method. Most of those were relaxed by a learned potential and then loosely by DFT, which in a few left the potential's cell as it was.", "The formation energy leaves out zero-point energy, which matters with so much hydrogen.", "A label such as H1 counts that element's sites, in the structure's order.", "The formation energy is relative to hcp Cd, H₂ molecules, black P (measured enthalpies usually start from red P or else from white P, which lies higher) and O₂ molecules.", "Our list of phases has no other structure of this formula, so none was compared.", "The gap in r²SCAN+rVV10 is typically 20 to 30% too narrow, by our tests."], "structure": {"cell": {"a": 6.739, "b": 7.369, "c": 7.902, "alpha": 113.59, "beta": 111, "gamma": 94.9}, "sites": [["Cd", "2i", 0.0706, 0.2651, 0.3712], ["H", "2i", 0.1368, 0.8435, 0.0646], ["H", "2i", 0.1357, 0.4377, 0.9404], ["H", "2i", 0.31, 0.7698, 0.9758], ["H", "2i", 0.3714, 0.9501, 0.5994], ["H", "2i", 0.3944, 0.2551, 0.1264], ["H", "2i", 0.4841, 0.3104, 0.6987], ["P", "2i", 0.188, 0.2582, 0.8401], ["P", "2i", 0.3888, 0.7477, 0.5311], ["O", "2i", -0.0018, 0.0799, 0.7678], ["O", "2i", 0.1577, 0.7758, 0.9397], ["O", "2i", 0.1908, 0.6217, 0.5213], ["O", "2i", 0.2508, 0.2716, 0.6788], ["O", "2i", 0.3686, 0.6744, 0.3094], ["O", "2i", 0.3888, 0.2529, 0.3262], ["O", "2i", 0.4083, 0.2571, 0.0043]], "relaxed_in": "r²SCAN+rVV10", "before_relaxation": {"source": "a measured one from the Crystallography Open Database", "space_group": "P-1", "cell": {"a": 6.772, "b": 7.523, "c": 7.982, "alpha": 113.7, "beta": 110.69, "gamma": 95.26}, "sites": [["Cd", "2i", 0.076, 0.2681, 0.3788], ["H", "2i", 0.12, 0.85, 0.05], ["H", "2i", 0.14, 0.42, 0.93], ["H", "2i", 0.3, 0.8, 0.96], ["H", "2i", 0.38, 0.94, 0.6], ["H", "2i", 0.4, 0.27, 0.14], ["H", "2i", 0.48, 0.35, 0.68], ["P", "2i", 0.1895, 0.2514, 0.8375], ["P", "2i", 0.3888, 0.7456, 0.5337], ["O", "2i", 0.0087, 0.073, 0.7687], ["O", "2i", 0.1464, 0.7712, 0.9317], ["O", "2i", 0.1934, 0.6216, 0.5259], ["O", "2i", 0.2517, 0.2682, 0.6793], ["O", "2i", 0.3679, 0.6746, 0.3144], ["O", "2i", 0.3899, 0.2546, 0.3289], ["O", "2i", 0.4082, 0.2621, 0.0036]]}}, "values": {"formation_energy_eV_per_atom": -1.463, "energy_above_hull_meV_per_atom": 9, "cohesive_energy_eV_per_atom": 4.11, "band_gap_eV": 5.77, "gap_is_direct": false, "least_direct_gap_eV": 5.81, "density_g_per_cm3": 3.0, "volume_Å3_per_atom": 10.11, "magnetic_order": "none", "dimensions_of_bonding": 2, "is_polar": false, "nearest_neighbours_Å": {"H–O": 0.97, "H–P": 1.39, "P–O": 1.51, "Cd–O": 2.25}, "neighbours": {"Cd": "6 O at 2.25 to 2.33 Å [CdO₆ octahedron, angles 76 to 112°]", "H1 and H3": "1 O at 0.97 to 0.98 Å, facing 1 O at 1.80 to 1.88 Å (O–H···O 160 to 170°)", "H2 and H4": "1 P at 1.39 to 1.40 Å", "H5 and H6": "1 O at 1.01 to 1.02 Å, facing 1 O at 1.51 to 1.60 Å (O–H···O 172 to 176°)", "P1 and P2": "1 H at 1.39 to 1.40 Å and 3 O at 1.51 to 1.59 Å", "O1, O4 and O6": "1 P at 1.51 to 1.52 Å and 1 Cd at 2.25 to 2.30 Å (P–O–Cd 129 to 137°)", "O2": "2 H at 0.97 and 0.98 Å (110° apart) and 1 Cd at 2.26 Å", "O3": "1 P at 1.52 Å and 2 Cd at 2.30 and 2.33 Å", "O5 and O7": "1 H at 1.01 to 1.02 Å and 1 P at 1.56 to 1.59 Å"}, "shortest_distances_of_other_pairs_Å": {"Cd–Cd": 3.65}, "lowest_mixture_of_other_formulas": [{"formula": "Cd(H2PO4)2·2H2O", "space_group": "P2_1/c", "share_of_atoms": 0.707, "formation_energy_eV_per_atom": -1.591, "structure_is_from": "the Materials Project"}, {"formula": "Cd2P2O7", "space_group": "P-1", "share_of_atoms": 0.159, "formation_energy_eV_per_atom": -2.173, "structure_is_from": "the Materials Project"}, {"formula": "PH3", "space_group": "Pnma", "share_of_atoms": 0.115, "formation_energy_eV_per_atom": -0.027, "structure_is_from": "our own calculations"}, {"formula": "H2", "space_group": "I4/mmm", "share_of_atoms": 0.019, "formation_energy_eV_per_atom": -0.004, "structure_is_from": "the Materials Project"}], "energy_above_that_mixture_meV_per_atom": 9}, "measured": ["Measured at an unlisted temperature: a = 6.772 Å, b = 7.523 Å, c = 7.982 Å, α = 113.70°, β = 110.69° and γ = 95.26° (Loub et al., Acta Crystallographica B 34, 32, 1978; COD 2106383). The relaxed volume is 3.5% smaller. In the measured cell, the relaxed fractional coordinates put every atom but H within 0.10 Å of its measured place, and every H within 0.39 Å. A measured place of H is often rough, above all where it was found with X-rays, which hardly see H and put it too near the atom that it is bonded to.", "Measured: volume 10.47 Å³/atom (diffraction)."], "notes_on_the_results": {"notes": ["DFT reaches this structure both by itself and after a learned potential has taken the relaxation's first steps. No distortion of lower symmetry was looked for, except any that an order of spins or orbitals brings, so the crystal may be unstable against one.", "Through its 6 O, Cd shares an edge with 1 Cd, and corners with 5 P. Through its 3 O, P1 shares corners with 2 Cd. Through its 3 O, P2 shares corners with 3 Cd.", "The strongest bonds, judged by their lengths, form layers, and the shortest contact between those is H–O at 1.60 Å. Between atoms other than H it is O–O at 2.61 Å.", "The relaxed crystal is itself among the listed phases, one from the Materials Project, and the Materials Project or the COD lists a sample in its space group.", "No moments survive from a start with parallel spins.", "The band gap is indirect, from a point near k = (0.31, −0.2, 0.1) to a point near k = (0.05, −0.27, 0.14). At their nearest, the two edges' k-points lie 0.28 Å⁻¹ apart. The least direct gap lies at a point near k = (0.06, −0.29, 0.22). Here k is in the reciprocal axes of the conventional cell."]}, "run_times": {"relaxation_and_ground_state": ["The learned potential PET-MAD, first guess at the structure, which DFT may not use (32 atoms): 26 s on 4 vCPUs (AMD EPYC).", "r²SCAN+rVV10 single point, 2 runs (32 atoms, 36 k-points, spin-polarised): 12 to 17 s each on 16 vCPUs.", "r²SCAN+rVV10 relaxation, 4 runs (32 atoms): from 16 s (3×3×3 k-mesh, 8 steps) to 27 s (36 k-points, 15 steps) on 16 vCPUs (AMD EPYC), summing to 79 s.", "r²SCAN+rVV10 single point with band energies, 3 runs (32 atoms, 36 k-points): from 10 s (bands at 53 k-points) to 19 s (bands at 125 k-points) on 16 vCPUs (AMD EPYC), summing to 42 s.", "Together these used 42 vCPU-minutes."]}}